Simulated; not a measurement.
{"formula": "Rb2Ce(BO3)2", "space_group": "R-3m", "property": "refractive index and optical absorption", "method": {"name": "r²SCAN by independent particles, moved to HSE06's gap, without excitons, local fields, phonons or spin–orbit coupling", "program": "dft", "known_error": "In our tests on 54 crystals with direct gaps over 1.2 eV, it missed the refractive index measured below the gap by 3% on average, while Abbe numbers were about a quarter too high, and absorption near the edge was often only half the measured."}, "notes": ["Local fields, which are strong in a molecule or a molecular ion, would lower the index most along its bonds, and can halve the birefringence. r²SCAN misplaces the f levels of Ce, so the transitions from or to them are unreliable.", "The onsets share the error of HSE06's gap. In our three tests on gaps that end in an empty f level, HSE06 without spin–orbit coupling lay 0 to 1.1 eV above the measured optical gap.", "The remaining notes are on the crystal's structure and ground state.", "The gap in r²SCAN is typically 20 to 30% too narrow, by our tests."], "caution": "Some of these results are doubtful; see the notes after them.", "structure": {"cell": {"a": 5.534, "c": 18.742}, "sites": [["Rb", "6c", 0, 0, 0.2091], ["Ce", "3a", 0, 0, 0], ["B", "6c", 0, 0, 0.4041], ["O", "18h", 0.144, 0.856, 0.5954]], "relaxed_in": "r²SCAN", "starting_structure": "a calculated one from the Alexandria database"}, "values": {"refractive_index_at_long_wavelengths": 1.78, "electronic_permittivity": 3.18, "refractive_index_at_589_nm": 1.84, "refractive_index_at_589_nm_by_polarisation": {"across c": 1.88, "along c": 1.74}, "birefringence_at_long_wavelengths": 0.123, "birefringence_at_589_nm": 0.146, "abbe_number": 18, "onset_of_direct_absorption_at_1_per_μm_eV": 3.34, "onset_above_band_gap_eV": 0.22, "onset_of_direct_absorption_at_10_per_μm_eV": 3.88, "direct_absorption_at_589_nm_per_μm": 0, "efficiency_of_an_ideal_solar_cell_0.5_μm_thick_by_direct_absorption_percent": 1.9}, "ground_state": {"method": "r²SCAN", "program": "dft", "energy_above_hull_meV_per_atom": 19, "magnetic_order": "none"}, "notes_on_the_results": {"notes": ["Every transition is moved up by 1.56 eV, which makes the least direct gap 3.12 eV, as in HSE06. That is also its band gap.", "The transition across r²SCAN's least direct gap, at Γ, is forbidden or nearly so: its Kane energy 2|p|²/m is under 0.01 eV. No transition at that point up to 3.0 eV higher has a mean Kane energy of 1 eV.", "Some polarisation reaches 1 per μm at 3.33 eV, and at 3.54 eV all of them do, a spread of 0.21 eV. By axis, it is first reached at 3.33 eV across c and 3.54 eV along c.", "Up to 10 eV, the mean ε₂, smoothed by 0.1 eV, has peaks of 2.1 at 4.1 eV, 2.9 at 5.5 eV and 2.2 at 8.7 eV.", "Sunlight (AM1.5G) offers 1.3 mA/cm² above the band gap of 3.12 eV, of which a film 500 nm thick on a mirror, with no reflection at its front, absorbs 0.7. With only the radiative loss of a perfect absorber with that gap, a film's efficiency would be 1.9%.", "Spin–orbit coupling, which is left out, narrows the band gap by 0.08 eV, and may move the onsets by as much."]}, "run_times": {"this_property": ["HSE06 single point (11 atoms, 4×4×4 k-mesh): 15 s on 16 vCPUs (Intel Xeon).", "r²SCAN single point with independent-particle optics (11 atoms, 100 k-points, 84 bands, k·p interpolation between the k-points): 66 s on 4 vCPUs (Intel Xeon).", "r²SCAN single point with independent-particle optics (11 atoms, 100 k-points, 1 k-point for the optics, 29 empty bands): 9 s on 4 vCPUs (Intel Xeon).", "Together these used 9.0 vCPU-minutes."]}}